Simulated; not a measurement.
{"formula": "ZnGa4As4S", "space_group": "R3m", "property": "spontaneous polarisation and its reversal", "method": {"name": "r²SCAN, with a search for a non-polar structure from which the Berry phase could be followed, at 0 K", "program": "The DFT code, with our own scripts for that search", "known_error": "The error of these figures isn't known, since our tests against measurement counted no such run."}, "notes": ["References were sought only in the crystal's primitive cell. An antipolar order that needs a larger cell wasn't tried, and could lie far lower, even below the crystal.", "The search can miss a real ferroelectric, as in our tests it did NaNO₂, which reverses by turning its groups."], "caution": "Some of these results are doubtful; see the notes after them.", "values": {"spontaneous_polarisation_μC_per_cm2": null, "switching_barrier_upper_bound_meV_per_atom": null, "polar_well_depth_upper_bound_meV_per_atom": null, "ideal_switching_field_upper_bound_MV_per_cm": null}, "structure": {"cell": {"a": 3.977, "c": 48.6}, "sites": [["Zn", "3a", 0, 0, 0], ["Ga", "3a", 0, 0, 0.1994], ["Ga", "3a", 0, 0, 0.3978], ["Ga", "3a", 0, 0, 0.6003], ["Ga", "3a", 0, 0, 0.7985], ["As", "3a", 0, 0, 0.1486], ["As", "3a", 0, 0, 0.5496], ["As", "3a", 0, 0, 0.7477], ["As", "3a", 0, 0, 0.9505], ["S", "3a", 0, 0, 0.3501]], "relaxed_in": "r²SCAN", "starting_structure": "a calculated one, made by putting other elements into a structure from the Materials Project or the Crystallography Open Database and relaxing it with the learned potential PET-OMat"}, "ground_state": {"method": "r²SCAN", "program": "dft", "energy_above_hull_meV_per_atom": 22, "magnetic_order": "none"}, "notes_on_the_results": {"notes": ["This run failed a check, so its figures are only in these notes, as calculated, and aren't given as values. The non-polar structure that was found is so distant that, without a firm path to it, it says little of the polar well.", "No polarisation or barrier is given. The reference is a non-polar structure halfway to the reversed crystal, but it has no gap, or one under 0.15 eV, in r²SCAN (whose gaps are usually too narrow). Each atom is taken straight to a nearby place of its kind in the reversed copy, so routes on which a group turns far, and most on which layers slide, aren't tried.", "Relaxed with its symmetry held, the reference has space group C2/m, and came out 374 meV per atom above the crystal.", "With its own axes and origin, it has a = 6.695 Å, b = 4.555 Å, c = 14.322 Å and beta = 93.52°, with Zn at 2a (0, 0, 0), Ga at 4i (0.2979, 0, 0.4275), Ga at 4i (0.3546, 0, 0.8028), As at 4i (0.0011, 0, 0.171), As at 4i (0.3487, 0, 0.6128) and S at 2b (0, 0.5, 0).", "The reference lies so high that it says little of how firmly the crystal is polar, and no depth is given for the polar well.", "The search found only far references, which take a large shear, or a shift of over 1.2 Å for some atom or 0.56 Å as a root mean square. A real crystal may well not switch by so long a route.", "The remaining notes are on the crystal's structure and ground state.", "At its size, the gap in r²SCAN is typically 20 to 40% too narrow, by our tests, and can be under half the real one."]}, "run_times": {"this_property": ["r²SCAN relaxation (10 atoms, 48 k-points, 15 steps): 23 s on 4 vCPUs (AMD EPYC).", "r²SCAN relaxation, 2 runs (10 atoms): 17 s (192 k-points, 7 steps) and 33 s (432 k-points, 6 steps) on 16 vCPUs (Intel Xeon).", "r²SCAN single point (10 atoms, 432 k-points): 13 s on 16 vCPUs (Intel Xeon).", "Together these used 18 vCPU-minutes."]}}